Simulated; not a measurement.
{"formula": "MnAg2Au", "space_group": "I-4m2", "property": "Bader charges", "method": {"name": "r²SCAN, with Bader's analysis of the density", "program": "our DFT code", "known_error": "In our tests on over 100 crystals, our DFT code's and VASP's mean charges of an element differed by 0.01 e in the median, and by about 0.3 e at most, in perchlorates, where our DFT code's match a calculation with all the electrons."}, "notes": ["A Bader charge is not an oxidation state: in a salt it's usually smaller, and in an alloy it also counts how the atoms share the space.", "Our own script averages the atoms' charges, and gives any maximum of the density on a bond between two like atoms of a non-metal or metalloid to those atoms.", "Electrons between the atoms, as in an electride, count as an atom's unless the density has a maximum there.", "The values leave out spin–orbit coupling.", "The remaining notes are on the crystal's structure and ground state.", "r²SCAN can give a metal moments that are too large, or that the real one lacks, and can choose the wrong order."], "caution": "The crystal's structure or ground state is in some doubt; see the notes after the results.", "structure": {"cell": {"a": 4.149, "c": 7.87}, "sites": [["Mn", "2a", 0, 0, 0], ["Ag", "2b", 0, 0, 0.5], ["Ag", "2c", 0, 0.5, 0.25], ["Au", "2d", 0, 0.5, 0.75]], "relaxed_in": "r²SCAN", "starting_structure": "a calculated one from the Alexandria database"}, "values": {"mean_charges_e": {"Mn": 0.93, "Ag": -0.11, "Au": -0.72}, "mean_basin_volumes_Å3": {"Mn": 12.2, "Ag": 17.2, "Au": 21.2}}, "ground_state": {"method": "r²SCAN", "program": "our DFT code", "energy_above_hull_meV_per_atom": 77, "magnetic_order": "antiferromagnetic"}, "notes_on_the_results": {"notes": ["The remaining notes are on the crystal's structure and ground state.", "In its magnetic order, a distortion strains the crystal by up to 0.4%, which is averaged out in the structure that is given."]}, "run_times": {"this_property": ["Our DFT code, r²SCAN single point with Bader charges (8 atoms, 1,728 k-points, spin-polarised): 2.3 min on 16 vCPUs (Intel Xeon)."]}}